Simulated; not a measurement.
{"formula": "Pd4Cu3Ge2", "space_group": "C2/m", "property": "plasma frequency and Fermi velocity", "method": {"name": "r²SCAN", "program": "The DFT code and BoltzTraP2 26.3.1", "known_error": "In our tests on 28 metals, its plasma frequencies missed the measured ones by 13% in the median and were mostly too high, most of all in the magnets Fe and FeSn, at 1.7 and 2.6 times the measured."}, "notes": ["BoltzTraP2 interpolated the bands from 1234 irreducible k-points. The sums over the Fermi surface are at 300 K, without spin–orbit coupling. The plasma frequency is Drude's, unscreened. All electrons are taken to have one mean free path λ, which isn't calculated. Correlations that make electrons heavier are left out."], "values": {"plasma_frequency_eV": 5.95, "rms_fermi_velocity_1e5_m_per_s": 8.22, "resistivity_times_mean_free_path_1e-16_ohm_m2": 11.9, "lowest_plasma_frequency_eV": 4.35, "highest_plasma_frequency_eV": 7.2, "resistivity_times_mean_free_path_along_best_axis_1e-16_ohm_m2": 8.38, "resistivity_times_mean_free_path_along_worst_axis_1e-16_ohm_m2": 19.1}, "structure": {"cell": {"a": 7.848, "b": 3.96, "c": 8.025, "beta": 98.76}, "sites": [["Pd", "4i", 0.0057, 0, 0.3246], ["Pd", "4i", 0.3252, 0, 0.1159], ["Cu", "2a", 0, 0, 0], ["Cu", "4i", 0.339, 0, 0.4658], ["Ge", "4i", 0.3306, 0, 0.775]], "relaxed_in": "r²SCAN", "starting_structure": "a calculated one from the Alexandria database"}, "ground_state": {"method": "r²SCAN", "program": "dft", "energy_above_hull_meV_per_atom": 77, "magnetic_order": "none"}, "notes_on_the_results": {"notes": ["The plasma frequency is 7.20 eV at 7° from a, 5.96 along b and 4.35 at 7° from the normal to the ab plane, with a root mean square of 5.95. On their own k-mesh, these sums have 0.27 states per eV and atom at the Fermi level.", "The resistivity times λ is 8.38 × 10⁻¹⁶ Ω m² at 7° from a, 12.3 along b and 19.1 at 7° from the normal to the ab plane, with a harmonic mean of 11.9."]}, "run_times": {"this_property": ["r²SCAN single point with band energies, 6 runs (9 atoms, 384 k-points): from 12 s (bands at 320 k-points) to 31 s (bands at 518 k-points) on 16 vCPUs, summing to 1.8 min.", "BoltzTraP2, band interpolation and Boltzmann transport, 3 runs (9 atoms, 6 bands): from 14 s (165 irreducible k-points) to 25 s (1,234 irreducible k-points) on 4 vCPUs (AMD EPYC), summing to 57 s.", "Together these used 32 vCPU-minutes."]}}